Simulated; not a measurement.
{"formula": "BeSe", "space_group": "F-43m", "property": "point defect", "of": {"defect": "Be vacancy"}, "method": {"name": "r²SCAN supercell at one k-point, searched from several starting structures in PBEsol, corrected for its size, and set against HSE06's band edges", "program": "VASP 6.6.1, with our DFT code for the band edges and the permittivity, and pydefect 0.10.1 for the correction", "known_error": "This sort of defect wasn't checked systematically, but donors' levels deeper than 0.1 eV were 0.4 eV from measured ones on average, and anion vacancies' 0.6 eV, and localised holes were up to 0.8 eV too deep; formation energies were 0.5 eV off for Schottky and Frenkel pairs, nearly all in halides, and a like calculation of neutral oxygen vacancies was 0.8 eV off."}, "notes": ["At a charge of 0 or above, the vacancy's holes can bond the anions around it in many ways. So further starting structures brought those anions together, or moved one towards the empty site. The most promising new structures, if any, were also relaxed in r²SCAN, and count where it finds them clearly lower. A still lower one isn't ruled out.", "The remaining notes are on the crystal's structure and ground state.", "The gap in r²SCAN is typically 20 to 30% too narrow, by our tests."], "caution": "Some of these results are doubtful; see the notes after them.", "values": {"host_band_gap_eV": 3.49, "stable_charges": [0, -1, -2], "further_charges_may_be_stable": true, "transition_levels": [{"charges": "0/-1", "above_valence_band_eV": null, "below_conduction_band_eV": null}, {"charges": "-1/-2", "above_valence_band_eV": 1.73, "below_conduction_band_eV": 1.76, "kind": "hole localised at the defect"}], "formation_energy_with_fermi_level_at_valence_band_top_eV": {"+2": 2.72, "0": null, "-1": 2.61, "-2": 4.34}, "formation_energy_with_fermi_level_in_mid_gap_eV": 0.84, "growth_for_these_energies": {"favours_the_defect": "most", "chemical_potentials_from_elements_at_0_K_eV": {"Be": -1.88}, "in_equilibrium_with": ["elemental Se"]}, "opposite_growth": {"chemical_potentials_from_elements_at_0_K_eV": {"Be": 0.0}, "in_equilibrium_with": ["elemental Be"], "adds_to_formation_energy_eV": 1.88}, "unpaired_electrons": {"-1": 1, "-2": 0}, "capture_of_a_carrier": {"charge_before": -1, "captures": "electron", "zero_phonon_line_eV": 1.76, "relaxation_energy_eV": 0.29, "mean_phonon_energy_meV": 59, "huang_rhys_factor": 5.0, "classical_barrier_to_nonradiative_capture_eV": 1.83, "emission_peak_if_radiative_eV": 1.47, "emission_width_at_300_K_eV": 0.34}}, "structure": {"cell": {"a": 5.162}, "sites": [["Be", "4a", 0, 0, 0], ["Se", "4c", 0.25, 0.25, 0.25]], "relaxed_in": "r²SCAN", "starting_structure": "a calculated one from the Materials Project"}, "ground_state": {"method": "r²SCAN", "program": "our DFT code", "energy_above_hull_meV_per_atom": 0, "magnetic_order": "none"}, "notes_on_the_results": {"notes": ["Charges from +4 to −2 were calculated, in a supercell of 54 atoms whose images lie 11.0 Å apart. There, at one mean-value k-point, away from Γ, VASP relaxed 24 defect structures with PBEsol, and then, with r²SCAN, the best at each charge that the defect held. A relaxation stops, often at its first step in the second functional, once it is predicted to gain under 4 meV more in the first or 8 meV in the second, and that gain is counted. One that runs out of steps may have up to 50 meV left. The size correction (after Kumagai and Oba) uses a static permittivity of 7.5.", "Aligned by the mean electrostatic potential, HSE06's valence-band top lies 0.33 eV below r²SCAN's, and its conduction-band bottom 0.04 eV above r²SCAN's, whose gap is 3.12 eV with the supercell's settings. Unless it is said below, a deep level stays put while those edges move, so its depth changes by that edge's shift.", "The level (0/−1) isn't given: a further hole may well be held like the one before it, but this method can't show how deeply. At the level (−1/−2) the hole is localised on and around one Se (one with 3 Be neighbours). Its energy is taken from the orbital that it empties, in the distorted cell with that orbital filled, since r²SCAN would spread it out, and moves with the valence-band top from r²SCAN to HSE06. It isn't known whether the defect can turn positive.", "At a charge of −2, its 4 nearest Se (at first 2.24 Å away) move by under 0.05 Å on average. At a charge of −1 the defect has the localised hole. 46% of its orbital is on one Se, with 29% in all on two more Se nearby. The first Se's 3 bonds to Be, of 2.16 Å, lengthen by 0.06 Å.", "At a charge of +2 it or the atoms near it can rearrange, but the best such structure that was found misses being stable by 0.31 eV where it comes nearest: one Se atom nearby moves 2.6 Å, into the empty site, and then has 3 Se at 2.45 to 2.56 Å.", "At a charge of −1 the defect can capture an electron from the conduction-band bottom, which frees 1.76 eV. The atoms then move, by 1.4 amu^½ Å in mass-weighted distance, and give 0.29 eV to phonons, so the emission peaks at 1.47 eV. Of that relaxation, 0.09 eV is the correction for the cell's size, mostly for the ions' polarisation beyond it. The motion and its forces are only those within the cell. By the forces that set off that motion, the phonons' mean energy is 59 meV, and so the Huang–Rhys factor is 5.0. That makes the band 0.31 eV wide at half its height in the cold, and 0.34 eV at 300 K. The two states' parabolas cross 1.8 eV up, which is the classical barrier to capture without light. Any error in HSE06's gap passes into these energies. Stiff modes rule the phonons' mean energy, so the Huang–Rhys factor is a lower bound. In our tests in GaN, this method's emission peaks were 0.15 to 0.9 eV too low.", "These further numbers aren't settled. States at a charge of +3 and 0 aren't counted, since this method can't put a further, loosely held hole on the same footing as the trapped first one. If they are counted, then by r²SCAN's own states, at +4, +3, +2, +1, 0, −1 and −2, without the trapped one, (+3/0) lies 0.01 eV above the valence-band top, and (0/−1) lies 0.23 eV above the valence-band top. A carrier in a wide orbital is counted from its band edge there, and moves with it from r²SCAN to HSE06. The energy of so spread a hole depends on the cell. At its one k-point, the perfect crystal's highest filled level lies 0.13 eV below the valence-band top.", "These numbers aren't settled, and are only for information. With the Fermi level at the valence-band top, the formation energy came out at 2.41 eV or less at a charge of 0. A bound isn't a run's energy, but that of the next charge with a weakly bound carrier added.", "With the Fermi level less than 1.32 eV below the conduction-band bottom its energy is below zero, so it would form until it had pushed the Fermi level back.", "Only the nearest neighbours are listed, so longer bonds may be left out. HSE06 often makes so wide a gap too narrow, by a few tenths of an eV or, in the widest, by over 2 eV, so levels may lie further from one edge or both than is given, and one just inside the true gap may be missed. The edges' error also passes into the formation energies of charged states, and of those with a shallow or localised carrier."]}, "run_times": {"this_property": ["Our DFT code, r²SCAN single point (2 atoms, 7×7×7 k-mesh): 6 s on 4 vCPUs (Intel Xeon).", "Our DFT code, HSE06 single point with band energies (2 atoms, 5×5×5 k-mesh, bands at 2 k-points): 7 s on 16 vCPUs (Intel Xeon).", "Our DFT code, r²SCAN single point with band energies (2 atoms, 8×8×8 k-mesh, bands at 4 k-points): 5 s on 4 vCPUs (Intel Xeon).", "Our DFT code, r²SCAN DFPT Γ-point phonons, permittivity and Born charges with their ground state (2 atoms, 7×7×7 k-mesh, further k-points of its own for the field's response): 4 s on 4 vCPUs (AMD EPYC).", "pydefect, finite-size charge corrections, 31 runs: 2 to 3 s each on 4 vCPUs, summing to 77 s.", "Its runs, timed or not, include those on the perfect crystal, and any on an element, but not those behind its hull of competing phases."]}}